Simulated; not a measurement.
{"formula": "LiGaSe2", "space_group": "Pna2_1", "property": "relaxed structure and ground state", "method": {"name": "r²SCAN+rVV10", "program": "dft", "in_general": "The crystal is relaxed with density functional theory in a plane-wave PAW code, using r²SCAN+rVV10, with spin. That is r²SCAN, a meta-GGA functional, with the nonlocal rVV10 term for dispersion forces. DFT starts from a learned potential's guess (PET-MAD or PET-OMat) where that lies near the starting structure, and from the starting structure too where the guess goes far. A few collinear magnetic orders are tried wherever a moment survives, and the relaxation keeps the starting symmetry unless such an order lowers it. All this is at 0 K, for perfectly ordered crystals, without zero-point energy, spin–orbit coupling or a Hubbard U."}, "structure": {"cell": {"a": 6.841, "b": 8.227, "c": 6.555}, "sites": [["Li", "4a", 0.0872, 0.1217, 0], ["Ga", "4a", 0.0736, 0.626, 0.0031], ["Se", "4a", 0.067, 0.6194, 0.3712], ["Se", "4a", 0.0924, 0.1337, 0.3856]], "relaxed_in": "r²SCAN+rVV10", "starting_structure": "a measured one from the Crystallography Open Database", "before_relaxation": {"space_group": "Pna2_1", "cell": {"a": 6.832, "b": 8.237, "c": 6.535}, "sites": [["Li", "4a", 0.09, 0.122, 0], ["Ga", "4a", 0.073, 0.6259, 0.0049], ["Se", "4a", 0.0661, 0.6186, 0.3727], ["Se", "4a", 0.0936, 0.1348, 0.3884]]}}, "values": {"volume_Å3_per_atom": 23.06, "density_g_per_cm3": 4.22, "formation_energy_eV_per_atom": -1.039, "cohesive_energy_eV_per_atom": 3.55, "band_gap_eV": 2.75, "least_direct_gap_eV": 2.75, "magnetic_order": "none"}, "measured": ["Measured at an unlisted temperature: a = 6.832 Å, b = 8.237 Å and c = 6.535 Å (Isaenko et al., Crystal Research and Technology 38, 379, 2003; COD 1531591). The relaxed volume is 0.3% larger. In the measured cell, the relaxed fractional coordinates put every atom within 0.03 Å of its measured place."], "notes_on_the_results": {"notes": ["Relaxed LiGaSe₂: space group Pna2_1, 16 atoms in the primitive cell, 23.06 Å³ per atom, 4.22 g/cm³", "Neighbours: Li has 4 Se at 2.51 to 2.55 Å [LiSe₄ tetrahedron, angles 107 to 113°]. Ga has 4 Se (1 at 2.40 and 3 at 2.41 Å) [GaSe₄ tetrahedron, angles 107 to 113°]. Se1 has 2 Ga at 2.40 and 2.41 Å and 2 Li at 2.51 and 2.52 Å. Se2 has 2 Ga at 2.41 Å and 2 Li at 2.53 and 2.55 Å. The shortest Li–Ga distance is 3.90 Å and Ga–Ga 3.98 Å.", "Formation energy: −1.039 eV per atom, from bcc Li (space group Im-3m), α-Ga (space group Cmce) and trigonal Se (space group P3_121).", "Magnetism: no moments survive from a start with parallel spins.", "Band gap (r²SCAN+rVV10): 2.75 eV, direct, at Γ."]}, "run_times": {"this_calculation": ["r²SCAN+rVV10 single point, 2 runs (16 atoms): 21 s (96 k-points) and 38 s (36 k-points, spin-polarised) on 4 vCPUs.", "r²SCAN+rVV10 relaxation (16 atoms, 36 k-points, 5 steps): 22 s on 4 vCPUs (Intel Xeon 6975P-C).", "r²SCAN+rVV10 single point with band energies, 2 runs (16 atoms, 36 k-points): 13 s (bands at 4 k-points) and 37 s (bands at 66 k-points) on 4 vCPUs (AMD EPYC 9R45).", "Together these used 8.7 vCPU-minutes."]}}